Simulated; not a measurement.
{"formula": "BaMgAg2Au4", "space_group": "R-3m", "property": "relaxed structure and formation energy", "method": {"name": "r²SCAN", "program": "dft", "known_error": "On alloys and other crystals with few anions or none in our tests, it missed measured formation enthalpies by 0.05 eV per atom and volumes by 1.5% on average. Its competing phases and elements may have used any of our builds. Put on one zero, their energies agreed within 0.13 meV per atom in nine of ten, but about one magnetic run in fifty ended in another state."}, "notes": ["A learned potential took the relaxation's first steps, and DFT finished it. No distortion of lower symmetry was looked for, except any that an order of spins or orbitals brings, so the crystal may be unstable against one.", "The values with spin–orbit coupling rest on a further run, with no atom moved. All the others leave it out.", "The hull is built from a list of measured and predicted phases of these elements, in the same method. Most of those were relaxed by a learned potential and then loosely by DFT, which in a few left the potential's cell as it was.", "In our tests the cohesive energies of 22 transition metals missed by 0.4 eV per atom on average, and a compound carries its elements' errors in proportion.", "The states at the Fermi level are averaged over about 0.1 eV.", "A label such as Au1 counts that element's sites, in the structure's order.", "The formation energy is relative to bcc Ba, hcp Mg, fcc Ag and fcc Au.", "Our list of phases has no other structure of this formula, so none was compared."], "caution": "Some of these results are doubtful; see the notes after them.", "structure": {"cell": {"a": 4.668, "c": 28.099}, "sites": [["Ba", "3a", 0, 0, 0], ["Mg", "3b", 0, 0, 0.5], ["Ag", "6c", 0, 0, 0.2347], ["Au", "6c", 0, 0, 0.1296], ["Au", "6c", 0, 0, 0.4046]], "relaxed_in": "r²SCAN", "before_relaxation": {"source": "a calculated one from the Alexandria database", "space_group": "R-3m", "cell": {"a": 4.722, "c": 28.22}, "sites": [["Ba", "3a", 0, 0, 0], ["Mg", "3b", 0, 0, 0.5], ["Ag", "6c", 0, 0, 0.2352], ["Au", "6c", 0, 0, 0.1294], ["Au", "6c", 0, 0, 0.4045]]}}, "values": {"formation_energy_eV_per_atom": -0.376, "energy_above_hull_meV_per_atom": 112, "cohesive_energy_eV_per_atom": 3.27, "band_gap_eV": 0.0, "states_at_fermi_level_per_eV_per_atom": 0.42, "unenhanced_sommerfeld_coefficient_mJ_per_K2_per_mol_of_atoms": 1.0, "density_g_per_cm3": 10.95, "volume_Å3_per_atom": 22.1, "magnetic_order": "none", "formation_energy_with_spin_orbit_eV_per_atom": -0.366, "band_gap_with_spin_orbit_eV": 0.0, "states_at_fermi_level_with_spin_orbit_per_eV_per_atom": 0.45, "dimensions_of_bonding": 3, "is_polar": false, "nearest_neighbours_Å": {"Mg–Au": 2.68, "Ag–Au": 2.8, "Ba–Au": 3.36}, "neighbours": {"Ba": "8 Au (6 at 3.36 and 2 at 3.64 Å) and 6 Ag at 3.87 Å", "Mg": "8 Au (2 at 2.68 and 6 at 2.89 Å)", "Ag": "7 Au (3 at 2.80, 3 at 2.83 and 1 at 2.95 Å), 3 Mg at 3.30 Å and 3 Ba at 3.87 Å", "Au1": "4 Ag (3 at 2.83 and 1 at 2.95 Å), 3 Mg at 2.89 Å, 6 Au (3 at 3.15 and 3 at 3.41 Å) and 1 Ba at 3.64 Å", "Au2": "1 Mg at 2.68 Å, 3 Ag at 2.80 Å, 3 Au at 3.15 Å and 3 Ba at 3.36 Å"}, "lowest_mixture_of_other_formulas": [{"formula": "BaAu2", "space_group": "P6/mmm", "share_of_atoms": 0.375, "formation_energy_eV_per_atom": -0.816, "structure_is_from": "the Materials Project"}, {"formula": "Mg2Au3", "space_group": "I4/mmm", "share_of_atoms": 0.312, "formation_energy_eV_per_atom": -0.533, "structure_is_from": "Alexandria"}, {"formula": "Ag3Au", "space_group": "Pm-3m", "share_of_atoms": 0.25, "formation_energy_eV_per_atom": -0.059, "structure_is_from": "the Materials Project"}, {"formula": "Ag", "share_of_atoms": 0.062}], "energy_above_that_mixture_meV_per_atom": 112}, "notes_on_the_results": {"notes": ["In a separate calculation of its elastic constants at 0 K, a strain lowered the structure's energy, so it came out mechanically unstable. These values are for it undistorted.", "No lower state came from starting with parallel spins."]}, "run_times": {"relaxation_and_ground_state": ["The learned potential PET-MAD, first guess at the structure, which DFT may not use (8 atoms): 15 s on 4 vCPUs (AMD EPYC).", "r²SCAN single point, 5 runs (8 atoms): from 12 s (242 k-points, light settings) to 23 s (578 k-points) on 4 vCPUs (Intel Xeon), summing to 86 s.", "r²SCAN relaxation (8 atoms, 256 k-points, 5 steps): 8 s on 16 vCPUs (Intel Xeon).", "r²SCAN single point with band energies (8 atoms, 338 k-points, bands at 154 k-points): 13 s on 16 vCPUs (Intel Xeon).", "r²SCAN single point with density of states (8 atoms, 100 k-points, 800-point k-mesh for the density of states): 16 s on 4 vCPUs (Intel Xeon).", "r²SCAN+SOC single point with density of states (8 atoms, 100 k-points, 800-point k-mesh for the density of states): 25 s on 16 vCPUs (Intel Xeon).", "Together these used 20 vCPU-minutes."]}}